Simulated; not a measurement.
{"material": "amorphous Si₁O₁.₇₁N₀.₁₉ on 4H-SiC", "family": "amorphous insulators on GaN and silicon carbide", "design": {"channel": "4H-SiC", "host": "Si", "guest": "Si", "share": 0.5, "nitrogen": 0.1}, "what": "band alignment of amorphous Si₁O₁.₇₁N₀.₁₉ on 4H-SiC(0001)", "method": "The line-up is the mean of 10 stacks in r²SCAN, and the insulator's edges are the median of 6 vibrating cells in dielectric-dependent PBE0. All were quenched with the learned potential PET-MAD. The channel's edges are HSE06's, with spin–orbit coupling. The code is our DFT code, but for the channel's lattice and spin–orbit shift and the permittivity, which are VASP's. The interfaces are abrupt, with no interlayer. A stack has a gap if r²SCAN gives it over 0.3 eV at its one k-point. The others are averaged in, and the barriers are unsound if they are the majority. The optical permittivity is from r²SCAN in VASP.", "check_against_measurements": {"summary": "Barriers for holes were compared with 18 photoemission values from three groups, mostly of simple oxides on GaN. A change of insulator within one group's values was 0.63 eV off, against 1.03 eV for predicting no change, but among the metal oxides alone it was hardly better than predicting no change. Barriers for electrons failed the same check (1.6 eV off, no better than no change), and oxynitrides, the interface's own dipole and the other properties are unchecked.", "properties": {"barrier for holes": {"bar": "missed, with an error in a change of 0.63 eV, where 0.5 was allowed and predicting no change gives 1.03", "least_change_taken_as_resolved": "0.65 eV"}}, "failed": {"barrier for electrons": "an error in a change of 1.63 eV, against a bar of 0.50 and 1.60 for predicting no change"}}, "known_limit": "Against 12 measured cases on GaN and SiC, ten of this method's conduction edges were within about 0.8 eV, as often high as low. MgO's was about 3 eV too low, and that of an oxide of Al and Ti 1.5 eV too high. So a change in the barrier for electrons between insulators was no better than predicting none.", "caveats": ["By our own rule, a cell is partly crystallised if its cations' strongest Bragg peak is over half a perfect crystal's. Glassy ones have 0.15 to 0.4 of it, and some lie between.", "The hybrid's gaps of these glasses can miss those of real films by about 2 eV either way. Silica's is 9.9 eV against a measured 8.9 (Afanas'ev and Stesmans, 2000), and MgO's barriers on GaN are 2.3 eV for holes and 0.1 for electrons, against a measured 1.2 and 2.8 (Supardan and colleagues, 2019)."], "against_photoemission": "This very pair wasn't compared. In the check's SiO₂ on 4H-SiC, the insulator's conduction edge over the channel's valence edge is 0.13 eV above one group's measured value, and the barrier for holes is 0.88 eV above one group's measured value. Nitrogen moves the valence edge, and this design may miss by another amount.", "percent_of_stacks_with_a_gap": 50.0, "channel_gap_ev": 3.137, "values": {"electron_barrier_ev": 3.139, "hole_barrier_ev": 2.27, "insulator_gap_ev": 8.546, "density_g_cm3": 2.292, "optical_permittivity": 2.27}, "standard_errors_of_sampling": {"electron_barrier_ev": 0.217, "hole_barrier_ev": 0.268, "insulator_gap_ev": 0.257, "density_g_cm3": 0.049, "optical_permittivity": 0.028}, "partly_crystallised_but_counted_with_the_rest": {"stacks": "0 of 10", "cells_of_the_glass": "0 of 6"}, "definitions": "The barrier for holes is the channel's valence edge less the insulator's, and that for electrons is the insulator's conduction edge less the channel's. By our own rule, the glass's valence edge passes over one filled level for every 20 anions, which in oxides usually puts it 0.2 to 0.7 eV under the highest, and with nitrogen can put it further. Its conduction edge passes over up to as many empty levels that are spread over fewer than ten atoms.", "run_times": ["r²SCAN and HSE06 on the channel's crystal in our DFT code (8 atoms): 8 s on 16 vCPUs (Intel Xeon).", "melt, quench and vibrations of the glass with PET-MAD, 6 runs (119 atoms): 1,652 to 2,579 s each on 4 vCPUs (AMD EPYC).", "r²SCAN relaxation of the glass in our DFT code, 6 runs (119 atoms): 101 to 241 s each on 16 vCPUs (AMD EPYC, Intel Xeon).", "levels of the glass in our DFT code, once with HSE06 and twice with dielectric-dependent PBE0, 6 runs (119 atoms): 208 to 285 s each on 16 vCPUs (AMD EPYC).", "melt and quench of the insulator on the channel with PET-MAD, 10 runs (290 atoms): 1,496 to 2,733 s each on 16 vCPUs (AMD EPYC).", "r²SCAN relaxation of the stack in our DFT code, 10 runs (386 atoms): 144 to 553 s each on 16 vCPUs (AMD EPYC, Intel Xeon)."]}